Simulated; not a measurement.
{"formula": "VO2", "space_group": "P-1", "property": "magnetic ground state among collinear orders", "method": {"name": "r²SCAN+U (U = 1 eV on V)", "program": "dft", "known_error": "On oxides and halides with a U in our tests, it told rightly whether a magnet has a net moment or is an antiferromagnet in 158 of 184, missed measured ordered moments by 0.3 μB on average, and gave an order to 10 of 11 that really have none. Its competing phases and elements may have used one too. Put on one zero, their energies agreed within 0.13 meV per atom in nine of ten, but about one magnetic run in fifty ended in another state."}, "notes": ["The moments are spins alone, and a site's is that within a sphere whose radius is about 0.4 of its atom's shortest bond.", "A label such as V1 counts that element's sites, in the structure's order.", "A U can give moments to a compound with one d electron that really has none, as it does the metal SrVO₃, and VO₂, whose ions really pair."], "caution": "Some of these results are doubtful; see the notes after them.", "values": {"magnetic_order": "ferromagnetic", "kind_of_order_is_decided_in_this_method": true, "net_moment_μB_per_formula_unit": 1.0, "magnetisation_T": 0.35, "site_moments_μB": {"V1": 0.79, "V2": 0.8, "V3": 0.81, "O1": -0.08, "O3": -0.08, "O5": -0.05}, "list_of_orders": [{"order": "parallel spins", "energy_meV_per_magnetic_atom": 0}, {"order": "spins opposed in none of the V2–V2 pairs at 2.90 Å, all of the V1–V3 pairs at 2.91 Å, none of the V2–V3 pairs at 3.02 Å, none of the V1–V2 pairs at 3.63 Å, all of the V2–V3 pairs at 3.68 Å and all of the V1–V2 pairs at 3.80 Å", "energy_meV_per_magnetic_atom": 7.6}, {"order": "spins opposed in all of the V2–V2 pairs at 2.90 Å, none of the V1–V3 pairs at 2.91 Å, none of the V2–V3 pairs at 3.02 Å, none of the V1–V2 pairs at 3.63 Å, all of the V2–V3 pairs at 3.68 Å and none of the V1–V2 pairs at 3.80 Å", "energy_meV_per_magnetic_atom": 11.0}, {"order": "spins opposed in all of the V2–V2 pairs at 2.90 Å, all of the V1–V3 pairs at 2.91 Å, none of the V2–V3 pairs at 3.02 Å, all of the V1–V2 pairs at 3.63 Å, all of the V2–V3 pairs at 3.68 Å and all of the V1–V2 pairs at 3.80 Å", "energy_meV_per_magnetic_atom": 25}]}, "structure": {"cell": {"a": 5.208, "b": 5.362, "c": 7.161, "alpha": 81.48, "beta": 69.97, "gamma": 63.04}, "sites": [["V", "1a", 0, 0, 0], ["V", "2i", 0.2098, 0.5049, 0.6192], ["V", "2i", 0.4094, 0.0164, 0.2268], ["O", "2i", 0.0603, 0.7401, 0.8109], ["O", "2i", 0.1911, 0.1804, 0.777], ["O", "2i", 0.2229, 0.2995, 0.3925], ["O", "2i", 0.3792, 0.7168, 0.4096], ["O", "2i", 0.3921, 0.8261, 0.0184]], "relaxed_in": "r²SCAN+U (U = 1 eV on V)", "starting_structure": "a calculated one from the Alexandria database"}, "ground_state": {"method": "r²SCAN+U", "program": "dft", "energy_above_hull_meV_per_atom": 51}, "notes_on_the_results": {"notes": ["By their coarse meshes of k-points, the list's energies can be several meV off.", "The crystal lies 51 meV per atom above another structure of this formula, one from our own calculations in space group P2_1/c.", "Another structure of this formula, a measured one (COD 3000344) in space group P2_1/c, lies 42 meV per atom below the crystal.", "The pairs that O bridges at over 140° are V–O–V at 3.63 to 3.85 Å (150 to 165°).", "This is the lowest state found from 36 collinear starts. The list's distances and energies, per V, are from rougher runs with fewer k-points, on the structure relaxed from parallel spins. With the two compared states relaxed and with the full k-points, the best other state lies 7.3 meV per V higher. The list leaves out further states, from +11.4 up.", "The electrons with a U may settle in several states, and this is the lowest that a search found in this cell."]}}